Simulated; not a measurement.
{"formula": "Ca6VO8", "space_group": "I4/mmm", "property": "Raman spectrum", "method": {"name": "harmonic modes at Γ, from force constants by displacements in r²SCAN+U", "program": "The DFT code, with our own scripts for the modes and their symmetries", "known_error": "In our tests on 11 magnets with a gap, ten of them with a U, half of 62 measured Raman lines were met within 1.2%, and nine in ten within 3.8%; none of those crystals had an imaginary mode at Γ."}, "notes": ["Only a few kinds of bond are examined in naming a mode's motion, so it may also stretch others.", "The magnetic order has less symmetry than the atoms, and the modes are averaged over its domains, so any splitting that it causes is left out.", "Scattering by magnons is left out.", "A negative frequency is an imaginary one.", "Wavevectors q are in the reciprocal axes of the conventional cell.", "The remaining notes are on the crystal's structure and ground state.", "r²SCAN+U can choose the wrong magnetic order, or give one to a crystal that really has none.", "A U can give moments to a compound with one d electron that really has none, as it does the metal SrVO₃, and VO₂, whose ions really pair.", "With a U, an order of the d orbitals can distort a crystal far more than it really does."], "caution": "The crystal's structure or ground state is in some doubt; see the notes after the results.", "values": {"lines_allowed_by_symmetry": 8, "strongest_line_cm-1": null, "strongest_line_percent_of_area": null, "strongest_line_efficiency_1e-9_per_cm_per_sr": null, "total_efficiency_1e-9_per_cm_per_sr": null, "lines": [{"frequency_cm-1": -248, "symmetry": "B2g", "kinetic_energy_and_motion": "O 100%; stretches V–O antisymmetrically"}, {"frequency_cm-1": 329, "symmetry": "Eg", "kinetic_energy_and_motion": "O 100%; turns VO₆ groups"}, {"frequency_cm-1": 371, "symmetry": "B1g", "kinetic_energy_and_motion": "O 100%"}, {"frequency_cm-1": 371, "symmetry": "A1g", "kinetic_energy_and_motion": "O 100%; stretches V–O antisymmetrically"}, {"frequency_cm-1": 371, "symmetry": "Eg", "kinetic_energy_and_motion": "O 100%"}, {"frequency_cm-1": 510, "symmetry": "Eg", "kinetic_energy_and_motion": "O 100%; bends VO₆ groups"}, {"frequency_cm-1": 520, "symmetry": "B1g", "kinetic_energy_and_motion": "O 100%; bends VO₆ groups"}, {"frequency_cm-1": 575, "symmetry": "A1g", "kinetic_energy_and_motion": "O 100%; stretches V–O symmetrically"}], "optical_modes_by_where_symmetry_allows_them": {"Raman": "2A1g + 2B1g + B2g + 3Eg", "infrared": "6A2u + 9Eu", "neither Raman nor infrared": "A1u + A2g + 3B1u + 2B2u"}}, "structure": {"cell": {"a": 6.633, "c": 9.419}, "sites": [["Ca", "4c", 0, 0.5, 0], ["Ca", "8f", 0.25, 0.25, 0.25], ["V", "2a", 0, 0, 0], ["O", "4d", 0, 0.5, 0.25], ["O", "4e", 0, 0, 0.2148], ["O", "8h", 0.2104, 0.2104, 0]], "relaxed_in": "r²SCAN+U (U = 1 eV on V)", "starting_structure": "a calculated one from the Alexandria database"}, "ground_state": {"method": "r²SCAN+U", "program": "dft", "energy_above_hull_meV_per_atom": 28, "magnetic_order": "ferromagnetic", "kind_of_order_is_decided_in_this_method": false}, "notes_on_the_results": {"notes": ["The lines' areas aren't calculated. The DFT code gives a magnet's only in a GGA, and in PBEsol without a U this one has no gap, or almost none.", "An imaginary frequency means that in r²SCAN+U the crystal would distort along that vibration. Moving the atoms along the vibration at 248i cm⁻¹ would lower the space group to Fmmm.", "Its harmonic spectrum, by frozen waves, has a mode of 414i cm⁻¹ at the zone-boundary point q = (0, 0, 1), so the crystal may distort at 0 K, and all of this is for the undistorted structure. In a magnet with a gap, an imaginary mode of over half the spectrum's highest frequency may mean that the electrons' calculated state is itself unstable, or nearly so, to another order of charges or orbitals. Its size may then be far off, and it needn't show that the real crystal distorts.", "The remaining notes are on the crystal's structure and ground state.", "The crystal's structure is within 0.1 Å of space group Fm-3m.", "The crystal's relaxation began in space group Fm-3m with 15 atoms in the primitive cell, and didn't keep that symmetry.", "The magnetic order is undecided, since the lowest states are too close to rank with confidence.", "The gap depends on the order: in r²SCAN+U and on the same k-points, another state, with opposed spins and no net moment, has a gap that is 0.16 eV wider."]}, "run_times": {"this_property": ["r²SCAN+U finite-difference Γ-point phonons with their ground state (15 atoms, 5×5×5 k-mesh, spin-polarised): 3.7 min on 16 vCPUs (AMD EPYC).", "PBEsol single point (15 atoms, 48 k-points, spin-polarised): 10 s on 4 vCPUs (AMD EPYC).", "Together these used 59 vCPU-minutes."]}}